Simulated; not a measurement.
{"material": "LaSc₀.₂₅In₀.₇₅O₃/Ba₀.₅Sr₀.₅HfO₃ on Ba₀.₅Sr₀.₅HfO₃(001)", "family": "junctions of perovskite oxides", "design": {"substrate": "Ba0.5Sr0.5HfO3", "face": "001", "first": "LaSc0.25In0.75O3", "second": "Ba0.5Sr0.5HfO3"}, "junction": "LaSc₀.₂₅In₀.₇₅O₃/Ba₀.₅Sr₀.₅HfO₃ on Ba₀.₅Sr₀.₅HfO₃(001)", "structure": "perovskite", "substrate": "Ba₀.₅Sr₀.₅HfO₃", "face": "(001)", "method": {"program": "dft", "version": "0.2.0 for most permittivities and relaxations of superlattices", "settings": "PAW at 520 eV. Each layer is relaxed in r²SCAN as a strained bulk crystal. Its band edges are those of a dielectric-dependent hybrid, which is PBE0 with its share of exact exchange set once to the inverse of the layer's electronic permittivity in r²SCAN. r²SCAN adds the shifts from a finer k-mesh and from spin–orbit coupling. The potentials at the atoms of an r²SCAN superlattice line up the two layers, whose middles are held while the interfaces relax, and the barriers are the mean of its two interfaces'."}, "check_against_measurements": {"summary": "The barrier for holes was compared with five measured junctions (Schafranek et al., 2011; Treske et al., 2015; Baniecki et al., 2017; Kim et al., 2019; Hoffmann et al., 2026), which are too few for a verdict. Two of the five are photoemission values that their authors think 0.3 and 0.4 eV too small, and two more junctions were left out since laboratories disagree. Its mean error was 0.58 eV in a value, more than the measured values' mean size of 0.34 eV, and 0.43 eV in a change between two junctions, which beats predicting no change (0.73 eV) only through one of the five. Two barriers calculated as 1.1 eV were measured as 0.16 and 0.30 eV, and one calculated as −0.54 eV as 0.15 eV. HSE06, which hadn't been chosen beforehand, did better on the same five, with 0.37 eV in a value and 0.16 eV in a change. The barrier for electrons did worse than predicting no change, with a mean error of 1.2 eV on six junctions, whose values were derived from valence offsets and gaps, or from tunnelling fits that their authors call underestimates (Kim et al., 2017 and 2019; Cho et al., 2021). Alloys and the gaps are unchecked.", "properties": {"barrier for holes": {"bar": "missed, with too few cases, an error in a change of 0.43 eV, against a bar of 0.35 and 0.73 for predicting no change, and an error in a value of 0.58 eV, against a bar of 0.17", "least_change_taken_as_resolved": "0.75 eV"}}, "failed": {"barrier for electrons": "an error in a change of 0.83 eV, against a bar of 0.13 and 0.27 for predicting no change"}}, "warnings": "An alloy is one small ordered cell, the interfaces are undoped, and the atoms don't vibrate. Whether a layer could be grown, or would relax its strain, separate or take another structure, is untested. Each bulk layer keeps a centre of inversion, so a ferroelectric is calculated unpolarised. The superlattice's free planes can polarise. In five junctions with a titanate, barring their moves in the plane changed the r²SCAN line-up by up to 0.05 eV. Relaxed in the DFT code's r²SCAN, eleven alloys' lattice constants lay from 0.1% below to 0.8% above the interpolated ones, so an alloy's strains can be out by that much. Two B cations in equal amounts are in rock-salt order, whose gap may be far from a random alloy's. The layers share an AO plane at one interface and a BO₂ plane at the other, and the barriers are the mean of the two. Those planes leave no charge even where the cations' valences differ, so any electron gas is left out.", "definitions": "The barrier for electrons is the second layer's conduction edge less the first's, and that for holes is the first's valence edge less the second's. Of the four methods, the last is the result, and the only one that the check against measurements speaks of. The substrate only sets the lattice in the plane. Strain is positive under tension, against a lattice that in an alloy is interpolated linearly between calculated ones.", "barriers_from_the_first_layer_into_the_second_eV": {"r²SCAN": {"electrons": 0.007, "holes": 0.326}, "HSE06": {"electrons": 0.094, "holes": 0.398}, "dielectric-dependent hybrid": {"electrons": 0.168, "holes": 0.484}, "that hybrid with spin–orbit coupling": {"electrons": 0.104, "holes": 0.491}}, "calculated_alignment": "straddling (type I)", "layers": [{"material": "LaSc₀.₂₅In₀.₇₅O₃", "is_an_ordered_model_of_an_alloy": true, "strains_along_the_cell_vectors_in_the_plane_percent": [0.55, 0.55], "principal_strains_in_the_plane_percent": [0.55, 0.55], "strain_along_the_growth_percent": -0.55, "mean_bonds_A": {"In–O": 2.171, "Sc–O": 2.118}, "mean_B_O_B_angles_degrees": {"in the plane": 146.4, "across the plane": 142.9}, "electronic_permittivity_r2scan": 4.5, "share_of_exact_exchange": 0.222, "orbitals_of_the_edges_r2scan": {"valence": {"O 2p": 0.928, "In 4d": 0.053, "La 5d": 0.007, "La 4f": 0.008}, "conduction": {"O 2s": 0.232, "O 2p": 0.154, "In 5s": 0.31, "Sc 4s": 0.017, "La 5s": 0.02, "La 6s": 0.223, "La 5d": 0.009, "La 4f": 0.028}}, "gap_eV": {"r²SCAN": 4.085, "HSE06": 4.931, "dielectric-dependent hybrid": 5.406, "that hybrid with spin–orbit coupling": 5.405}, "structure_before_relaxing_A": {"symbols": ["O", "O", "O", "O", "O", "O", "O", "O", "O", "O", "O", "O", "In", "In", "In", "Sc", "La", "La", "La", "La"], "cell": [[5.844, 0.0, 0.0], [0.0, 5.844, 0.0], [0.0, 0.0, 8.192964]], "positions": [[1.3149, 1.6071, -0.204809], [4.2369, 1.3149, 0.204809], [1.6071, 4.5291, -0.204809], [4.5291, 4.2369, 0.204809], [0.292221, 0.0, 2.048241], [2.629779, 2.922, 2.048241], [1.3149, 1.6071, 4.301291], [4.2369, 1.3149, 3.891673], [1.6071, 4.5291, 4.301291], [4.5291, 4.2369, 3.891673], [-0.292221, 0.0, 6.144723], [3.214221, 2.922, 6.144723], [0.0, 0.0, 0.0], [2.922, 2.922, 0.0], [0.0, 0.0, 4.096482], [2.922, 2.922, 4.096482], [2.922, 0.0, 2.048241], [0.0, 2.922, 2.048241], [2.922, 0.0, 6.144723], [0.0, 2.922, 6.144723]]}, "structure_after_relaxing_A": {"symbols": ["O", "O", "O", "O", "O", "O", "O", "O", "O", "O", "O", "O", "In", "In", "In", "Sc", "La", "La", "La", "La"], "cell": [[5.844, 0.0, 0.0], [-0.0, 5.844, 0.0], [-0.00061, -0.007367, 8.174429]], "positions": [[1.159346, 1.75435, 7.681135], [4.082033, 1.160579, 0.481104], [1.761357, 4.676054, 7.693325], [4.684044, 4.082283, 0.493294], [0.65413, 0.244108, 2.046984], [2.291968, 3.155528, 2.080665], [1.211846, 1.760181, 4.537509], [4.083095, 1.20309, 3.624324], [1.760295, 4.633543, 4.550105], [4.631544, 4.076453, 3.63692], [5.18926, -0.251475, 6.127445], [3.551422, 2.681105, 6.093764], [-0.0, -0.0, 0.0], [2.922, 2.922, -0.0], [-0.000305, -0.003683, 4.087214], [2.921695, 2.918317, 4.087214], [2.996707, -0.273203, 2.05728], [-0.059534, 2.653874, 2.064175], [2.846683, 0.265836, 6.117149], [0.058924, 3.182759, 6.110254]]}}, {"material": "Ba₀.₅Sr₀.₅HfO₃", "is_an_ordered_model_of_an_alloy": true, "strains_along_the_cell_vectors_in_the_plane_percent": [0.0, 0.0], "principal_strains_in_the_plane_percent": [0.0, 0.0], "strain_along_the_growth_percent": 0.06, "mean_bonds_A": {"Hf–O": 2.083}, "mean_B_O_B_angles_degrees": {"in the plane": 167.6, "across the plane": 164.3}, "electronic_permittivity_r2scan": 4.21, "share_of_exact_exchange": 0.237, "orbitals_of_the_edges_r2scan": {"valence": {"O 2p": 0.997}, "conduction": {"O 2p": 0.016, "Hf 5d": 0.984}}, "gap_eV": {"r²SCAN": 4.418, "HSE06": 5.423, "dielectric-dependent hybrid": 6.058, "that hybrid with spin–orbit coupling": 6.0}, "structure_before_relaxing_A": {"symbols": ["O", "O", "O", "O", "O", "O", "O", "O", "O", "O", "O", "O", "Hf", "Hf", "Hf", "Hf", "Ba", "Sr", "Ba", "Sr"], "cell": [[5.844, 0.0, 0.0], [0.0, 5.844, 0.0], [0.0, 0.0, 8.264]], "positions": [[1.3149, 1.6071, -0.206617], [4.2369, 1.3149, 0.206617], [1.6071, 4.5291, -0.206617], [4.5291, 4.2369, 0.206617], [0.292177, 0.0, 2.066], [2.629823, 2.922, 2.066], [1.3149, 1.6071, 4.338617], [4.2369, 1.3149, 3.925383], [1.6071, 4.5291, 4.338617], [4.5291, 4.2369, 3.925383], [-0.292177, 0.0, 6.198], [3.214177, 2.922, 6.198], [0.0, 0.0, 0.0], [2.922, 2.922, 0.0], [0.0, 0.0, 4.132], [2.922, 2.922, 4.132], [2.922, 0.0, 2.066], [0.0, 2.922, 2.066], [2.922, 0.0, 6.198], [0.0, 2.922, 6.198]]}, "structure_after_relaxing_A": {"symbols": ["O", "O", "O", "O", "O", "O", "O", "O", "O", "O", "O", "O", "Hf", "Hf", "Hf", "Hf", "Ba", "Sr", "Ba", "Sr"], "cell": [[5.844, 0.0, 0.0], [0.0, 5.844, 0.0], [0.0, 0.0, 8.269036]], "positions": [[1.339058, 1.582951, 7.994732], [4.294497, 1.372496, 0.001668], [1.549503, 4.471504, 8.267368], [4.504942, 4.261049, 0.274304], [0.161336, 0.234651, 2.067259], [2.685296, 2.762743, 2.067259], [1.339058, 1.582951, 4.408822], [4.294497, 1.372496, 4.13285], [1.549503, 4.471504, 4.136186], [4.504942, 4.261049, 3.860214], [5.682664, -0.234651, 6.201777], [3.158704, 3.081257, 6.201777], [-0.0, -0.0, 0.0], [2.922, 2.922, 0.0], [-0.0, -0.0, 4.134518], [2.922, 2.922, 4.134518], [2.949366, -0.027577, 2.067259], [0.038569, 2.882416, 2.067259], [2.894634, 0.027577, 6.201777], [-0.038569, 2.961584, 6.201777]]}}], "superlattice": {"thicknesses_A": {"Ba₀.₅Sr₀.₅HfO₃": 22.7, "LaSc₀.₂₅In₀.₇₅O₃": 26.6}, "atoms_held": [1, 3, 6, 8, 11, 14, 17, 20, 23, 26, 29, 31, 34, 36, 39, 42, 45, 48, 51, 53, 56, 59, 63, 66, 70, 73, 76, 79, 82, 85, 89, 92, 95, 98, 102, 105, 108, 111, 115, 118], "structure_before_relaxing_A": {"symbols": ["O", "O", "O", "O", "O", "O", "O", "O", "O", "O", "O", "O", "O", "O", "O", "O", "O", "O", "O", "O", "O", "O", "O", "O", "O", "O", "O", "O", "O", "O", "O", "O", "O", "Hf", "Hf", "Hf", "Hf", "Hf", "Hf", "Hf", "Hf", "Hf", "Hf", "Hf", "Ba", "Ba", "Ba", "Sr", "Sr", "Sr", "Ba", "Ba", "Sr", "Sr", "Sr", "O", "O", "O", "O", "O", "O", "O", "O", "O", "O", "O", "O", "O", "O", "O", "O", "O", "O", "O", "O", "O", "O", "O", "O", "O", "O", "O", "O", "O", "O", "O", "O", "O", "O", "O", "O", "O", "O", "O", "In", "In", "In", "In", "In", "In", "In", "In", "In", "In", "Sc", "Sc", "Sc", "La", "La", "La", "La", "La", "La", "La", "La", "La", "La", "La", "La", "La"], "cell": [[5.844, 0.0, 0.0], [0.0, 5.844, 0.0], [-0.001982, -0.023943, 49.306743]], "positions": [[1.337076, 1.559008, 49.032439], [1.339058, 1.582951, 7.994732], [1.339058, 1.582951, 16.263768], [4.294497, 1.372496, 8.270704], [4.294497, 1.372496, 16.53974], [1.54752, 4.447561, 49.305075], [1.549503, 4.471504, 8.267368], [1.549503, 4.471504, 16.536404], [4.504942, 4.261049, 8.54334], [4.504942, 4.261049, 16.812376], [0.161336, 0.234651, 2.067259], [0.161336, 0.234651, 10.336295], [0.161336, 0.234651, 18.605331], [2.685296, 2.762743, 2.067259], [2.685296, 2.762743, 10.336295], [2.685296, 2.762743, 18.605331], [1.339058, 1.582951, 4.408822], [1.339058, 1.582951, 12.677858], [1.339058, 1.582951, 20.946894], [4.294497, 1.372496, 4.13285], [4.294497, 1.372496, 12.401886], [4.294497, 1.372496, 20.670922], [1.549503, 4.471504, 4.136186], [1.549503, 4.471504, 12.405222], [1.549503, 4.471504, 20.674258], [4.504942, 4.261049, 3.860214], [4.504942, 4.261049, 12.12925], [4.504942, 4.261049, 20.398286], [5.682664, 5.609349, 6.201777], [5.682664, 5.609349, 14.470813], [3.158704, 3.081257, 6.201777], [3.158704, 3.081257, 14.470813], [3.158704, 3.081257, 22.739849], [0.0, 0.0, -0.0], [0.0, 0.0, 8.269036], [0.0, 0.0, 16.538072], [2.922, 2.922, 8.269036], [2.922, 2.922, 16.538072], [0.0, 0.0, 4.134518], [0.0, 0.0, 12.403554], [0.0, 0.0, 20.67259], [2.922, 2.922, 4.134518], [2.922, 2.922, 12.403554], [2.922, 2.922, 20.67259], [2.949366, 5.816423, 2.067259], [2.949366, 5.816423, 10.336295], [2.949366, 5.816423, 18.605331], [0.038569, 2.882416, 2.067259], [0.038569, 2.882416, 10.336295], [0.038569, 2.882416, 18.605331], [2.894634, 0.027577, 6.201777], [2.894634, 0.027577, 14.470813], [5.805431, 2.961584, 6.201777], [5.805431, 2.961584, 14.470813], [5.805431, 2.961584, 22.739849], [1.159804, 1.759875, 24.290162], [1.159194, 1.752508, 32.464591], [1.158584, 1.745141, 40.63902], [4.08188, 1.158737, 25.26456], [4.08127, 1.15137, 33.438989], [4.08066, 1.144003, 41.613418], [4.082033, 1.160579, 0.481104], [1.761815, 4.681579, 24.302352], [1.761205, 4.674212, 32.476781], [1.760595, 4.666845, 40.65121], [4.683892, 4.080441, 25.27675], [4.683282, 4.073074, 33.451179], [4.682672, 4.065707, 41.625608], [4.684044, 4.082283, 0.493294], [0.653978, 0.242266, 26.83044], [0.653368, 0.234899, 35.004869], [0.652758, 0.227532, 43.179298], [2.291816, 3.153686, 26.864121], [2.291206, 3.146319, 35.03855], [2.290596, 3.138952, 43.212979], [1.211694, 1.758339, 29.320965], [1.211084, 1.750972, 37.495394], [1.210474, 1.743605, 45.669823], [4.082942, 1.201248, 28.40778], [4.082332, 1.193881, 36.582209], [4.081722, 1.186514, 44.756638], [1.760143, 4.631701, 29.333561], [1.759533, 4.624334, 37.50799], [1.758923, 4.616967, 45.682419], [4.631392, 4.074611, 28.420376], [4.630782, 4.067244, 36.594805], [4.630172, 4.059877, 44.769234], [5.189718, 5.59805, 22.736472], [5.189108, 5.590683, 30.910901], [5.188498, 5.583316, 39.08533], [5.187888, 5.575949, 47.259759], [3.55127, 2.679263, 30.87722], [3.55066, 2.671896, 39.051649], [3.55005, 2.664529, 47.226078], [-0.000152, -0.001842, 24.783456], [-0.000762, -0.009209, 32.957885], [-0.001372, -0.016576, 41.132314], [2.921848, 2.920158, 24.783456], [2.921238, 2.912791, 32.957885], [2.920628, 2.905424, 41.132314], [2.922, 2.922, 0.0], [-0.000457, -0.005525, 28.87067], [-0.001067, -0.012892, 37.045099], [-0.001677, -0.020259, 45.219528], [2.921542, 2.916475, 28.87067], [2.920932, 2.909108, 37.045099], [2.920322, 2.901741, 45.219528], [2.996554, 5.568955, 26.840736], [2.995944, 5.561588, 35.015165], [2.995334, 5.554221, 43.189594], [5.784314, 2.652032, 26.847631], [5.783704, 2.644665, 35.02206], [5.783094, 2.637298, 43.196489], [2.84714, 0.271361, 22.726176], [2.84653, 0.263994, 30.900605], [2.84592, 0.256627, 39.075034], [2.84531, 0.24926, 47.249463], [0.058772, 3.180917, 30.89371], [0.058162, 3.17355, 39.068139], [0.057552, 3.166183, 47.242568]]}, "structure_after_relaxing_A": {"symbols": ["O", "O", "O", "O", "O", "O", "O", "O", "O", "O", "O", "O", "O", "O", "O", "O", "O", "O", "O", "O", "O", "O", "O", "O", "O", "O", "O", "O", "O", "O", "O", "O", "O", "Hf", "Hf", "Hf", "Hf", "Hf", "Hf", "Hf", "Hf", "Hf", "Hf", "Hf", "Ba", "Ba", "Ba", "Sr", "Sr", "Sr", "Ba", "Ba", "Sr", "Sr", "Sr", "O", "O", "O", "O", "O", "O", "O", "O", "O", "O", "O", "O", "O", "O", "O", "O", "O", "O", "O", "O", "O", "O", "O", "O", "O", "O", "O", "O", "O", "O", "O", "O", "O", "O", "O", "O", "O", "O", "O", "In", "In", "In", "In", "In", "In", "In", "In", "In", "In", "Sc", "Sc", "Sc", "La", "La", "La", "La", "La", "La", "La", "La", "La", "La", "La", "La", "La"], "cell": [[5.844, 0.0, 0.0], [0.0, 5.844, 0.0], [-0.001982, -0.023943, 49.306743]], "positions": [[1.227849, 1.605793, 48.832995], [1.339058, 1.582951, 7.994732], [1.347288, 1.562625, 16.270057], [4.294497, 1.372496, 8.270704], [4.314957, 1.395563, 16.619888], [1.681619, 4.631163, 48.879861], [1.549503, 4.471504, 8.267368], [1.526654, 4.449754, 16.457385], [4.504942, 4.261049, 8.54334], [4.479461, 4.272138, 16.805604], [0.259428, 0.166302, 2.055923], [0.161336, 0.234651, 10.336295], [0.256653, 0.141875, 18.608355], [2.554239, 2.865329, 2.090614], [2.685296, 2.762743, 10.336295], [2.576914, 2.867076, 18.618188], [1.347831, 1.547526, 4.421249], [1.339058, 1.582951, 12.677858], [1.380834, 1.576725, 21.009209], [4.313507, 1.390491, 4.039261], [4.294497, 1.372496, 12.401886], [4.28554, 1.340139, 20.447076], [1.500309, 4.431853, 4.245598], [1.549503, 4.471504, 12.405222], [1.678482, 4.581584, 21.0012], [4.467641, 4.280977, 3.872866], [4.504942, 4.261049, 12.12925], [4.598104, 4.206843, 20.32378], [5.646861, 5.638501, 6.205581], [5.682664, 5.609349, 14.470813], [3.178034, 3.049635, 6.202233], [3.158704, 3.081257, 14.470813], [3.413472, 2.762849, 22.671659], [-0.025383, 0.008203, 0.004474], [0.0, 0.0, 8.269036], [0.002407, -0.020971, 16.540764], [2.922, 2.922, 8.269036], [2.901396, 2.925067, 16.542493], [-0.001991, -0.019106, 4.143113], [0.0, 0.0, 12.403554], [-0.003976, 0.021927, 20.68671], [2.89918, 2.913328, 4.123025], [2.922, 2.922, 12.403554], [2.980549, 2.961778, 20.685132], [2.944433, 5.771713, 2.061272], [2.949366, 5.816423, 10.336295], [2.945415, 5.808733, 18.603951], [0.003682, 2.82598, 2.160971], [0.038569, 2.882416, 10.336295], [-0.006236, 2.82451, 18.542349], [2.897532, 0.023949, 6.200663], [2.894634, 0.027577, 14.470813], [5.80988, 2.962599, 6.206764], [5.805431, 2.961584, 14.470813], [5.905704, 3.115478, 22.740095], [1.245628, 1.686012, 24.311253], [1.159194, 1.752508, 32.464591], [1.162179, 1.745021, 40.637599], [4.096783, 1.139578, 25.172015], [4.08127, 1.15137, 33.438989], [4.091068, 1.153418, 41.63011], [4.167387, 1.156186, 0.117525], [1.833846, 4.718258, 24.348102], [1.761205, 4.674212, 32.476781], [1.761973, 4.667687, 40.650234], [4.698292, 4.076941, 25.25505], [4.683282, 4.073074, 33.451179], [4.682338, 4.071435, 41.633004], [4.770917, 4.096513, 0.299593], [0.652489, 0.236513, 26.832191], [0.653368, 0.234899, 35.004869], [0.660359, 0.230319, 43.177827], [2.300539, 3.157768, 26.866038], [2.291206, 3.146319, 35.03855], [2.289548, 3.139713, 43.209177], [1.220458, 1.755443, 29.319361], [1.211084, 1.750972, 37.495394], [1.209297, 1.739686, 45.680015], [4.090676, 1.204914, 28.377894], [4.082332, 1.193881, 36.582209], [4.078346, 1.164817, 44.799586], [1.764339, 4.627977, 29.336025], [1.759533, 4.624334, 37.50799], [1.774414, 4.622211, 45.681418], [4.642468, 4.069065, 28.409927], [4.630782, 4.067244, 36.594805], [4.641583, 4.052492, 44.774181], [5.291182, 5.689242, 22.665221], [5.189437, 5.591775, 30.906516], [5.188498, 5.583316, 39.08533], [5.278858, 5.580667, 47.278044], [3.557579, 2.675715, 30.874295], [3.55066, 2.671896, 39.051649], [3.514653, 2.723122, 47.197929], [0.035358, -0.026013, 24.766791], [-0.000762, -0.009209, 32.957885], [0.001817, -0.015554, 41.131766], [2.92014, 2.922762, 24.789887], [2.921238, 2.912791, 32.957885], [2.922536, 2.907498, 41.131777], [2.968403, 2.950297, -0.008251], [0.002117, -0.007119, 28.864745], [-0.001067, -0.012892, 37.045099], [0.019592, -0.036427, 45.214425], [2.931887, 2.919697, 28.866568], [2.920932, 2.909108, 37.045099], [2.910492, 2.908992, 45.218338], [3.001137, 5.575336, 26.810393], [2.995944, 5.561588, 35.015165], [3.004252, 5.554566, 43.197191], [5.798801, 2.647366, 26.830508], [5.783704, 2.644665, 35.02206], [5.78427, 2.635395, 43.199435], [2.886378, 0.278301, 22.806367], [2.845332, 0.263378, 30.896232], [2.84592, 0.256627, 39.075034], [2.884801, 0.257395, 47.247418], [0.06534, 3.180686, 30.885049], [0.058162, 3.17355, 39.068139], [0.039794, 3.119951, 47.274974]]}}, "run_times": ["r²SCAN relaxation of a strained layer in the DFT code, 4 runs (20 atoms): 79 to 240 s each on 16 vCPUs (AMD EPYC, Intel Xeon).", "r²SCAN bands and permittivity of a strained layer in the DFT code, 2 runs (20 atoms): 123 to 177 s each on 16 vCPUs (AMD EPYC, Intel Xeon).", "r²SCAN, HSE06, dielectric-dependent hybrid and spin–orbit levels of a strained layer in the DFT code, 2 runs (20 atoms): 235 to 259 s each on 16 vCPUs (AMD EPYC).", "r²SCAN relaxation of the superlattice (120 atoms): 492 s on 16 vCPUs (Intel Xeon)."]}